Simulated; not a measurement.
{"fragment": "HCOO", "formula": "CHO2", "covered_by": "hfac*, 2 in the cell, or 1.3 a nm²", "abbreviations": {"hfac": "hexafluoroacetylacetonate, C5HO2F6"}, "face": "Ru(0001)", "about": "Part of a network of reactions for the thermal atomic layer deposition of Ru on itself. The slab was cut from the crystal at rev-vdW-DF2's lattice (a = 2.711, c = 4.276 Å), and is 6.4 Å thick, with its lowest 50% of atoms held. In rev-vdW-DF2's tests of this slab with Cl, CO and an adatom, a finer k-mesh than the energies' moved an energy of adsorption by up to 0.01 eV (0.5%), a wider cell (where the site was the same) by 0.01 eV (0.6%), and more held layers by 0.07 eV (3.3%), where the percentages are of those energies' mean size.", "method": "Plane-wave PAW DFT in our DFT code. rev-vdW-DF2 made the structures and vibrations, from starts that learned potentials proposed, and r²SCAN+rVV10, optB88-vdW and RPBE are single points on those structures. optB88-vdW is close kin to rev-vdW-DF2, so their agreement shows little. RPBE has no dispersion, so it binds large fragments too weakly, to the slab and to each other. A star marks what is adsorbed. Energies are electronic, with no zero-point energy unless they say so. PET-MAD ran with D3 dispersion. The slab is Ru100, with its lowest 50 atoms held, in a cell of 1.59 nm² by 25 Å, with a dipole correction. Its k-mesh is 2×2 shifted for structures and 3×3 shifted for energies, which are extrapolated from a Gaussian smearing of 0.2 eV. Each energy had a search for lower electronic states. rev-vdW-DF2's also tested for a magnet, and the other methods have spin only where it found one. In a bond or a structure the slab's atoms are marked (s) and the layer's (l), and z is from the slab's highest atom under the layer alone. Atoms count as bonded within 1.22 times the sum of their covalent radii plus 0.1 Å, and hollows of different stacking aren't told apart. Wavenumbers are with the slab held still, so by the reduced mass the stretch of a bond to one of its atoms is too low, by up to about half where that atom is much the lighter. The layer is held still too, so the stretch of a heavy atom's bond to one of its light atoms can be several times too low. The layer's copies are spectators, and whatever the equation names is added to them. Every structure has that same count, which stay whole on the slab but are arranged anew, and its energy is taken against the layer alone, as its own search arranged it, which needn't be the lowest way. What is added can squeeze the spectators into the rest of a small cell, which can cost more than on a wide face at this coverage. Only a metal atom that is added, bare or in a complex, may bond to spectators, and not if one of its ligands is their like. Any other bond to one counts as another species, and so as another step. Whether such a layer would form, or last at a process's temperature, isn't tested here.", "the_layer_alone_in_rev-vdW-DF2": {"copies_by_their_bonds": {"C to 1 Ru (×2); C to 2 Ru; O to 2 Ru (×2)": 2}}, "known_errors": ["Against 9 binding energies of H, O and small molecules on Ru, Rh and Ir, derived from measurements, the mean absolute error was 0.33 eV (29% of the mean size) in rev-vdW-DF2, 0.49 (43%) in r²SCAN+rVV10, 0.33 (29%) in optB88-vdW and 0.29 (25%) in RPBE. In rev-vdW-DF2, all of them were too strong. RPBE's error is mostly that of NH₃ and two alkanes, which it binds too weakly or not at all. In rev-vdW-DF2, 7 differences between them of over 0.2 eV (0.61 on average) were 25% off, and 100% had the right sign. So rev-vdW-DF2 missed our pass mark (0.2 eV and 25%, with differences under 50% off and 85% right in sign). Trends between faces are barely tested. No measured case had a halogen, a precursor or a large ligand, or was on Mo or a compound.", "That check is of clean faces. Among spectators only two values were checked, water's binding among O on Ru and CO's barrier to burning among O on Rh (with 0.44 of a layer, against the measured 0.5), and the mean absolute error was 0.18 eV (20% of the mean size) in rev-vdW-DF2, 0.33 (37%) in r²SCAN+rVV10, 0.18 (21%) in optB88-vdW and 0.27 (30%) in RPBE. These are too few for a pass.", "A lower arrangement may exist. A fragment that is no step's reactant has seldom had such a start.", "Of 161 random states and tops on covered faces, a search twice as long from another seed found one lower by over 0.1 eV for 29 (18%), by 1.12 eV at most, and only a higher one for 25. It found one for 1 of the 2 that had none.", "In 14 random cases with no spin in the narrower cells, VASP's r²SCAN+rVV10 gave the saddles' heights over their two ends within 0.008 eV of this program's on average (1.0% of their mean size), and 0.04 eV at worst."], "search": "The learned potential PET-MAD relaxed 73 starts, and then 32 changes to the lowest. Some were set aside, as it bonded to a spectator (1 start). Another learned potential relaxed the lowest again. DFT relaxed 3 of the proposed structures.", "reaction": "2 H2O(g) + CH4(g) → HCOO* + 3.5 H2(g)", "its_energy_eV": {"covered": {"rev-vdW-DF2": 0.55, "r²SCAN+rVV10": 0.56, "optB88-vdW": 0.39, "RPBE": 1.64, "range": "1.25 eV, 159% of their mean size (0.17 eV without RPBE)", "signs": "agree"}, "clean": {"rev-vdW-DF2": 0.67, "r²SCAN+rVV10": 0.73, "optB88-vdW": 0.54, "RPBE": 1.57}}, "rise_from_the_clean_face_eV": {"rev-vdW-DF2": -0.12, "r²SCAN+rVV10": -0.17, "optB88-vdW": -0.15, "RPBE": 0.07, "range": "0.24 eV, 188% of their mean size (0.05 eV without RPBE)", "signs": "differ, but only by RPBE's"}, "in_rev-vdW-DF2": {"bonded": "O to 1 Ru (×2)", "bonded_on_the_clean_face": "O to 1 Ru (×2)", "bonds_to_the_slab_Å": {"O1–Ru(s)": [2.1], "O4–Ru(s)": [2.1]}, "own_bonds_Å": {"O1–C2": 1.27, "C2–H3": 1.1, "C2–O4": 1.27}, "bader_charge_e": -0.55, "bader_charges_e": {"O1": -1.11, "C2": 1.57, "H3": 0.09, "O4": -1.1}, "work_function_eV": {"the_layer_alone": 5.59, "with_it": 5.37}, "wavenumbers_cm-1": "101 126 147 319 329 356 738 959 1298 1319 1478 2965", "to_the_nearest_spectators_Å": ["O1–F(l) 2.79", "C2–F(l) 3.08"], "structure_Å": "O1 0.00 0.00 2.01; C2 0.59 -0.97 2.58; H3 0.62 -0.96 3.68; O4 1.16 -1.95 2.01; Ru(s) -0.15 0.19 -0.07; Ru(s) 1.21 -2.17 -0.08; F(l) -2.51 1.03 2.66; F(l) -1.93 -2.73 2.54"}, "notes": ["Some of the clean face's values are from a cell of another width."], "run_times": ["a search for a fragment's layers with the learned potential PET-MAD (212 atoms): 6,185 s on 16 vCPUs (AMD EPYC).", "anneals by molecular dynamics, and relaxations with a learned potential, and not DFT (128 atoms): 89 s on one shared H100.", "relaxations with a learned potential, and not DFT, 2 runs (128 to 132 atoms): 2 s each on one shared H100.", "rev-vdW-DF2 relaxation of a slab in our DFT code, 7 runs (128 to 132 atoms): 179 to 406 s each on 16 vCPUs (AMD EPYC, Intel Xeon).", "a run of our DFT code that needed more memory (128 atoms): 363 s on 16 vCPUs (AMD EPYC).", "rev-vdW-DF2 single point on a slab in our DFT code, with a search for lower electronic states (128 atoms): 447 s on 32 vCPUs (AMD EPYC).", "a search for a fragment's poses with the learned potential PET-MAD (104 atoms): 648 s on 16 vCPUs (AMD EPYC).", "a search for a fragment's poses among spectators with the learned potential PET-MAD (132 atoms): 552 s on 16 vCPUs (Intel Xeon).", "rev-vdW-DF2 single point on a slab in our DFT code, with a search for lower electronic states, 3 runs (128 to 132 atoms): 69 to 1,314 s each on 16 vCPUs (AMD EPYC, Intel Xeon).", "r²SCAN+rVV10 single point on a slab in our DFT code, with a search for lower electronic states, 2 runs (128 to 132 atoms): 574 to 1,216 s each on 16 vCPUs (Intel Xeon).", "optB88-vdW single point on a slab in our DFT code, with a search for lower electronic states, 2 runs (128 to 132 atoms): 140 to 141 s each on 16 vCPUs (AMD EPYC).", "RPBE single point on a slab in our DFT code, with a search for lower electronic states, 2 runs (128 to 132 atoms): 116 to 119 s each on 16 vCPUs (AMD EPYC).", "rev-vdW-DF2 force constants of an adsorbate by finite differences in our DFT code (132 atoms): 976 s on 16 vCPUs (AMD EPYC)."]}